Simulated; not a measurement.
{"formula": "Ba3EuRu2O9", "space_group": "P6_3/mmc", "property": "magnetic moments under pressure", "method": {"name": "r²SCAN, from cells of slightly less and more volume with the shape and atoms relaxed, at 0 K", "program": "dft", "known_error": "In our tests of r²SCAN on three strongly magnetic metals, the net moment's fall with pressure was within 12% of the measured one in two of them, but three times too small in YFe₂, and in 29 crystals whose d ln m/d ln V was 1 or more, another meta-GGA found no magnetic order in half, and typically differed by a factor of two in the rest."}, "notes": ["The remaining notes are on the crystal's structure and ground state.", "r²SCAN puts Eu's filled 4f levels too high, which narrows the gap of a compound of divalent Eu or closes it, and its volume can be 5% too small. It also binds trivalent Eu too weakly, by about 0.6 eV for each Eu atom beyond its usual error, in our test against measurement.", "Without a U, r²SCAN can turn an insulating oxide or halide with moments into a metal.", "r²SCAN can give a metal moments that are too large, or that the real one lacks, and can choose the wrong order."], "caution": "Some of these results are doubtful; see the notes after them.", "structure": {"cell": {"a": 5.938, "c": 14.748}, "sites": [["Ba", "2b", 0, 0, 0.25], ["Ba", "4f", "1/3", "2/3", 0.1025], ["Eu", "2a", 0, 0, 0], ["Ru", "4f", "1/3", "2/3", 0.6619], ["O", "6h", 0.5125, 0.025, 0.25], ["O", "12k", 0.1774, 0.3548, 0.5918]], "relaxed_in": "r²SCAN", "starting_structure": "a calculated one from the Materials Project"}, "values": {"log_moment_slope_with_log_volume": 0.5, "hydrostatic_bulk_modulus_GPa": 107}, "ground_state": {"method": "r²SCAN", "program": "dft", "energy_above_hull_meV_per_atom": 0, "magnetic_order": "ferrimagnetic", "kind_of_order_is_decided_in_this_method": false}, "notes_on_the_results": {"notes": ["With 2% less and more volume (steps of 0.02 in ln V), and the shape and atoms relaxed, in the same magnetic order, the pressure changes by +2.22 and −2.07 GPa, which is a bulk modulus of 107 GPa. Each 1% of volume changes a by 0.30% and c by 0.40%.", "The integral of the spin density's size, which is 0.76 μB per atom, changes by −1.14% when squeezed and by +0.88% when stretched, so d ln m/d ln V is 0.50. The net moment changes by −0.009 and +0.005 μB per formula unit.", "Its elastic constants didn't settle whether the structure is mechanically stable, and these results are for it with its symmetry kept.", "The remaining notes are on the crystal's structure and ground state.", "Its Eu has a moment of about 6 μB, which marks it as trivalent, or nearly so. The real trivalent ion has no moment in its ground state, since its orbital moment, which is left out here, cancels its spin. r²SCAN also puts its one empty majority-spin 4f level at or just above the Fermi level, which closes any real gap or makes it far too narrow.", "The magnetic order is undecided, since the lowest states are too close to rank with confidence.", "The Ru ions lie on a symmetry axis and, by a rough count from the net moment, may have their d level partly filled, and no run started from a Jahn–Teller distortion that alternates from ion to ion. So r²SCAN could have missed a gap that needs such a distortion, or an order of the orbitals or charges.", "In its magnetic order, a distortion shifts atoms by up to 0.06 Å, which is averaged out in the structure that is given.", "The ground state leaves out spin–orbit coupling, which is strong on Ru, and can change or remove the moments, and with them the order and any gap."]}, "run_times": {"this_property": ["r²SCAN relaxation in a fixed cell, 5 runs (30 atoms, 243 k-points, spin-polarised): from 3.3 min (5 steps) to 9.8 min (7 steps) on 16 vCPUs, summing to 29 min."]}}